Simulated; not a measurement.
{"series": "A molecule breaks one of a surface atom's bonds (the etchant: H₂O; the surface: amorphous SiO₂ with 1.4 free OH per nm²; the site: 1; the bond: to *O (a back bond); the atom's end groups: (OH)₂; the atom's bonds to the solid: 2; the earlier steps: 1 × H₂O)", "what_changes": "the proton's relay", "about": "These values are gathered from the members' own records, and the series may have further members that aren't given here. A pair of members is compared in the methods that have both. The methods disagree on it if two put it in opposite orders, each by more than any stated margin, and it's otherwise too close to tell if one is within that margin. Signs are counted likewise. A percentage is null where the mean size is within the margin. Agreement between methods doesn't show that they're right.", "quantities": [{"quantity": "the barrier from the lowest earlier minimum on the surface to the saddle, in eV", "methods_and_checks": ["Plane-wave PAW DFT on slabs in VASP 6.6.1, with no zero-point terms. A learned potential proposed the structures, r²SCAN+rVV10 converged them, and any other method is a single point on those. Where 17 saddles from the same search were set against experiments, mostly for small molecules on silicon and metals, r²SCAN+rVV10's energy from the gas was off by 0.38 eV on average (70% of their mean size), and too low in 16. Against seven measured activation energies of eliminations from silanes, halodisilanes and germanes in the gas, r²SCAN+rVV10 with zero-point terms was off by 0.18 eV on average (8%), and missed our mark on the changes between like reactions (0.28 eV off, or about 100% of their mean size). On those molecules ωB97M-V (7%) and CCSD(T) (5%) met our marks. The highest step of one atom's removal didn't predict the measured activation energies of eight whole etches of Si and SiO₂, and missed our mark. Three of those, all by halogens or their atoms, had a stage for which no path to a stable product was found, and the other five were off by 0.8 eV on average (about 80%). These checks, and any counts of repeated searches, are from calculations in our DFT code, another code. The quickest 26 of 28 steps that were searched afresh in both codes had the same sort of outcome, though in one a search found only a part of the path. Their r²SCAN+rVV10 barriers and other energies differed by a mean 0.018 eV (under 2%), and by at most 0.05 eV but for two reaction energies (0.13 and 0.28 eV), whose searches probably found different products. The other 2 weren't compared. RPBE has no dispersion term, so can put a state that dispersion binds, as it does a large adsorbed molecule, far too high. The methods' agreement is therefore also counted without it. A value “on a cluster” is a hybrid's on the slab, corrected to the named method on a cluster that is cut from it, and so isn't independent of that hybrid's."], "members": [{"member": "H₂O", "note": "Its own record lists a doubt. Its saddle is very loose, or another motion's. Its adsorbed state has a molecule bonded to another atom than the reacting one, and a rise from there includes any release of that. ", "r²SCAN+rVV10": 2.47, "HSE06-D3(BJ)": 2.53, "rev-vdW-DF2": 2.34, "RPBE": 2.63, "ωB97M-V on a cluster": 2.5}, {"member": "a group of the surface", "note": "Its own record lists a doubt. Its path starts after some of the surface's atoms have changed their bonds, whose barrier wasn't calculated. ", "r²SCAN+rVV10": 2.15, "HSE06-D3(BJ)": 2.18, "rev-vdW-DF2": 2.06, "RPBE": 2.33, "ωB97M-V on a cluster": 2.17}, {"member": "none", "note": "Its own record lists a doubt.", "r²SCAN+rVV10": 1.58, "HSE06-D3(BJ)": 1.68, "rev-vdW-DF2": 1.52, "RPBE": 1.74, "ωB97M-V on a cluster": 1.67}], "agreement": {"margin": 0.03, "all methods but RPBE and ωB97M-V on a cluster": {"on_each_member's_sign": {"agree": 3, "disagree": 0}, "on_each_pair's_order": {"agree": 3, "disagree": 0}}, "all methods": {"on_each_member's_sign": {"agree": 3, "disagree": 0}, "on_each_pair's_order": {"agree": 3, "disagree": 0}}, "HSE06-D3(BJ) against r²SCAN+rVV10": {"on_each_member's_sign": {"agree": 3, "disagree": 0}, "on_each_pair's_order": {"agree": 3, "disagree": 0}, "mean_difference": 0.0633, "mean_absolute_difference_as_percent_of_the_mean_size": 3.1, "mean_absolute_difference_in_changes_between_members_as_percent_of_their_mean_size": 7.9}, "rev-vdW-DF2 against r²SCAN+rVV10": {"on_each_member's_sign": {"agree": 3, "disagree": 0}, "on_each_pair's_order": {"agree": 3, "disagree": 0}, "mean_difference": -0.0933, "mean_absolute_difference_as_percent_of_the_mean_size": 4.5, "mean_absolute_difference_in_changes_between_members_as_percent_of_their_mean_size": 7.9}, "RPBE against r²SCAN+rVV10": {"on_each_member's_sign": {"agree": 3, "disagree": 0}, "on_each_pair's_order": {"agree": 3, "disagree": 0}, "mean_difference": 0.167, "mean_absolute_difference_as_percent_of_the_mean_size": 8.1, "mean_absolute_difference_in_changes_between_members_as_percent_of_their_mean_size": 2.2}, "ωB97M-V on a cluster against r²SCAN+rVV10": {"on_each_member's_sign": {"agree": 3, "disagree": 0}, "on_each_pair's_order": {"agree": 3, "disagree": 0}, "mean_difference": 0.0467, "mean_absolute_difference_as_percent_of_the_mean_size": 2.3, "mean_absolute_difference_in_changes_between_members_as_percent_of_their_mean_size": 7.9}}}, {"quantity": "the largest rise on the whole way from the reactants to the products, any desorption included, in eV", "methods_and_checks": ["Plane-wave PAW DFT on slabs in VASP 6.6.1, with no zero-point terms. A learned potential proposed the structures, r²SCAN+rVV10 converged them, and any other method is a single point on those. Where 17 saddles from the same search were set against experiments, mostly for small molecules on silicon and metals, r²SCAN+rVV10's energy from the gas was off by 0.38 eV on average (70% of their mean size), and too low in 16. Against seven measured activation energies of eliminations from silanes, halodisilanes and germanes in the gas, r²SCAN+rVV10 with zero-point terms was off by 0.18 eV on average (8%), and missed our mark on the changes between like reactions (0.28 eV off, or about 100% of their mean size). On those molecules ωB97M-V (7%) and CCSD(T) (5%) met our marks. The highest step of one atom's removal didn't predict the measured activation energies of eight whole etches of Si and SiO₂, and missed our mark. Three of those, all by halogens or their atoms, had a stage for which no path to a stable product was found, and the other five were off by 0.8 eV on average (about 80%). These checks, and any counts of repeated searches, are from calculations in our DFT code, another code. The quickest 26 of 28 steps that were searched afresh in both codes had the same sort of outcome, though in one a search found only a part of the path. Their r²SCAN+rVV10 barriers and other energies differed by a mean 0.018 eV (under 2%), and by at most 0.05 eV but for two reaction energies (0.13 and 0.28 eV), whose searches probably found different products. The other 2 weren't compared. RPBE has no dispersion term, so can put a state that dispersion binds, as it does a large adsorbed molecule, far too high. The methods' agreement is therefore also counted without it. A value “on a cluster” is a hybrid's on the slab, corrected to the named method on a cluster that is cut from it, and so isn't independent of that hybrid's."], "members": [{"member": "H₂O", "note": "Its own record lists a doubt. Its saddle is very loose, or another motion's. Its adsorbed state has a molecule bonded to another atom than the reacting one, and a rise from there includes any release of that. ", "r²SCAN+rVV10": 2.47, "HSE06-D3(BJ)": 2.53, "rev-vdW-DF2": 2.34, "RPBE": 2.63, "ωB97M-V on a cluster": 2.5}, {"member": "a group of the surface", "note": "Its own record lists a doubt. Its path starts after some of the surface's atoms have changed their bonds, whose barrier wasn't calculated. ", "r²SCAN+rVV10": 2.15, "HSE06-D3(BJ)": 2.18, "rev-vdW-DF2": 2.06, "RPBE": 2.33, "ωB97M-V on a cluster": 2.17}, {"member": "none", "note": "Its own record lists a doubt.", "r²SCAN+rVV10": 1.58, "HSE06-D3(BJ)": 1.68, "rev-vdW-DF2": 1.52, "RPBE": 1.74, "ωB97M-V on a cluster": 1.67}], "agreement": {"margin": 0.03, "all methods but RPBE and ωB97M-V on a cluster": {"on_each_member's_sign": {"agree": 3, "disagree": 0}, "on_each_pair's_order": {"agree": 3, "disagree": 0}}, "all methods": {"on_each_member's_sign": {"agree": 3, "disagree": 0}, "on_each_pair's_order": {"agree": 3, "disagree": 0}}, "HSE06-D3(BJ) against r²SCAN+rVV10": {"on_each_member's_sign": {"agree": 3, "disagree": 0}, "on_each_pair's_order": {"agree": 3, "disagree": 0}, "mean_difference": 0.0633, "mean_absolute_difference_as_percent_of_the_mean_size": 3.1, "mean_absolute_difference_in_changes_between_members_as_percent_of_their_mean_size": 7.9}, "rev-vdW-DF2 against r²SCAN+rVV10": {"on_each_member's_sign": {"agree": 3, "disagree": 0}, "on_each_pair's_order": {"agree": 3, "disagree": 0}, "mean_difference": -0.0933, "mean_absolute_difference_as_percent_of_the_mean_size": 4.5, "mean_absolute_difference_in_changes_between_members_as_percent_of_their_mean_size": 7.9}, "RPBE against r²SCAN+rVV10": {"on_each_member's_sign": {"agree": 3, "disagree": 0}, "on_each_pair's_order": {"agree": 3, "disagree": 0}, "mean_difference": 0.167, "mean_absolute_difference_as_percent_of_the_mean_size": 8.1, "mean_absolute_difference_in_changes_between_members_as_percent_of_their_mean_size": 2.2}, "ωB97M-V on a cluster against r²SCAN+rVV10": {"on_each_member's_sign": {"agree": 3, "disagree": 0}, "on_each_pair's_order": {"agree": 3, "disagree": 0}, "mean_difference": 0.0467, "mean_absolute_difference_as_percent_of_the_mean_size": 2.3, "mean_absolute_difference_in_changes_between_members_as_percent_of_their_mean_size": 7.9}}}, {"quantity": "the saddle's energy from the gas, in eV", "methods_and_checks": ["Plane-wave PAW DFT on slabs in VASP 6.6.1, with no zero-point terms. A learned potential proposed the structures, r²SCAN+rVV10 converged them, and any other method is a single point on those. Where 17 saddles from the same search were set against experiments, mostly for small molecules on silicon and metals, r²SCAN+rVV10's energy from the gas was off by 0.38 eV on average (70% of their mean size), and too low in 16. Against seven measured activation energies of eliminations from silanes, halodisilanes and germanes in the gas, r²SCAN+rVV10 with zero-point terms was off by 0.18 eV on average (8%), and missed our mark on the changes between like reactions (0.28 eV off, or about 100% of their mean size). On those molecules ωB97M-V (7%) and CCSD(T) (5%) met our marks. The highest step of one atom's removal didn't predict the measured activation energies of eight whole etches of Si and SiO₂, and missed our mark. Three of those, all by halogens or their atoms, had a stage for which no path to a stable product was found, and the other five were off by 0.8 eV on average (about 80%). These checks, and any counts of repeated searches, are from calculations in our DFT code, another code. The quickest 26 of 28 steps that were searched afresh in both codes had the same sort of outcome, though in one a search found only a part of the path. Their r²SCAN+rVV10 barriers and other energies differed by a mean 0.018 eV (under 2%), and by at most 0.05 eV but for two reaction energies (0.13 and 0.28 eV), whose searches probably found different products. The other 2 weren't compared. RPBE has no dispersion term, so can put a state that dispersion binds, as it does a large adsorbed molecule, far too high. The methods' agreement is therefore also counted without it. A value “on a cluster” is a hybrid's on the slab, corrected to the named method on a cluster that is cut from it, and so isn't independent of that hybrid's."], "members": [{"member": "H₂O", "note": "Its own record lists a doubt. Its saddle is very loose, or another motion's. Its adsorbed state has a molecule bonded to another atom than the reacting one, and a rise from there includes any release of that. ", "r²SCAN+rVV10": 0.15, "HSE06-D3(BJ)": 0.37, "rev-vdW-DF2": 0.22, "RPBE": 1.32, "ωB97M-V on a cluster": 0.31}, {"member": "a group of the surface", "note": "Its own record lists a doubt. Its path starts after some of the surface's atoms have changed their bonds, whose barrier wasn't calculated. ", "r²SCAN+rVV10": 1.44, "HSE06-D3(BJ)": 1.52, "rev-vdW-DF2": 1.4, "RPBE": 2.2, "ωB97M-V on a cluster": 1.49}, {"member": "none", "note": "Its own record lists a doubt.", "r²SCAN+rVV10": 0.85, "HSE06-D3(BJ)": 0.99, "rev-vdW-DF2": 0.83, "RPBE": 1.6, "ωB97M-V on a cluster": 0.98}], "agreement": {"margin": 0.03, "all methods but RPBE and ωB97M-V on a cluster": {"on_each_member's_sign": {"agree": 3, "disagree": 0}, "on_each_pair's_order": {"agree": 3, "disagree": 0}}, "all methods": {"on_each_member's_sign": {"agree": 3, "disagree": 0}, "on_each_pair's_order": {"agree": 3, "disagree": 0}}, "HSE06-D3(BJ) against r²SCAN+rVV10": {"on_each_member's_sign": {"agree": 3, "disagree": 0}, "on_each_pair's_order": {"agree": 3, "disagree": 0}, "mean_difference": 0.147, "mean_absolute_difference_as_percent_of_the_mean_size": 18.0, "mean_absolute_difference_in_changes_between_members_as_percent_of_their_mean_size": 10.9}, "rev-vdW-DF2 against r²SCAN+rVV10": {"on_each_member's_sign": {"agree": 3, "disagree": 0}, "on_each_pair's_order": {"agree": 3, "disagree": 0}, "mean_difference": 0.00333, "mean_absolute_difference_as_percent_of_the_mean_size": 5.3, "mean_absolute_difference_in_changes_between_members_as_percent_of_their_mean_size": 8.5}, "RPBE against r²SCAN+rVV10": {"on_each_member's_sign": {"agree": 3, "disagree": 0}, "on_each_pair's_order": {"agree": 3, "disagree": 0}, "mean_difference": 0.893, "mean_absolute_difference_as_percent_of_the_mean_size": 109.8, "mean_absolute_difference_in_changes_between_members_as_percent_of_their_mean_size": 32.6}, "ωB97M-V on a cluster against r²SCAN+rVV10": {"on_each_member's_sign": {"agree": 3, "disagree": 0}, "on_each_pair's_order": {"agree": 3, "disagree": 0}, "mean_difference": 0.113, "mean_absolute_difference_as_percent_of_the_mean_size": 13.9, "mean_absolute_difference_in_changes_between_members_as_percent_of_their_mean_size": 8.5}}}, {"quantity": "the adsorption energy, in eV", "methods_and_checks": ["Plane-wave PAW DFT on slabs in VASP 6.6.1, with no zero-point terms. A learned potential proposed the structures, r²SCAN+rVV10 converged them, and any other method is a single point on those. Where 17 saddles from the same search were set against experiments, mostly for small molecules on silicon and metals, r²SCAN+rVV10's energy from the gas was off by 0.38 eV on average (70% of their mean size), and too low in 16. Against seven measured activation energies of eliminations from silanes, halodisilanes and germanes in the gas, r²SCAN+rVV10 with zero-point terms was off by 0.18 eV on average (8%), and missed our mark on the changes between like reactions (0.28 eV off, or about 100% of their mean size). On those molecules ωB97M-V (7%) and CCSD(T) (5%) met our marks. The highest step of one atom's removal didn't predict the measured activation energies of eight whole etches of Si and SiO₂, and missed our mark. Three of those, all by halogens or their atoms, had a stage for which no path to a stable product was found, and the other five were off by 0.8 eV on average (about 80%). These checks, and any counts of repeated searches, are from calculations in our DFT code, another code. The quickest 26 of 28 steps that were searched afresh in both codes had the same sort of outcome, though in one a search found only a part of the path. Their r²SCAN+rVV10 barriers and other energies differed by a mean 0.018 eV (under 2%), and by at most 0.05 eV but for two reaction energies (0.13 and 0.28 eV), whose searches probably found different products. The other 2 weren't compared. RPBE has no dispersion term, so can put a state that dispersion binds, as it does a large adsorbed molecule, far too high. The methods' agreement is therefore also counted without it. A value “on a cluster” is a hybrid's on the slab, corrected to the named method on a cluster that is cut from it, and so isn't independent of that hybrid's."], "members": [{"member": "H₂O", "note": "Its own record lists a doubt. Its adsorbed state has a molecule bonded to another atom than the reacting one, and a rise from there includes any release of that. ", "r²SCAN+rVV10": -2.32, "HSE06-D3(BJ)": -2.16, "rev-vdW-DF2": -2.12, "RPBE": -1.31, "ωB97M-V on a cluster": -2.18}, {"member": "a group of the surface", "note": "Its own record lists a doubt. Its path starts after some of the surface's atoms have changed their bonds, whose barrier wasn't calculated.", "r²SCAN+rVV10": -0.71, "HSE06-D3(BJ)": -0.66, "rev-vdW-DF2": -0.66, "RPBE": -0.14, "ωB97M-V on a cluster": -0.68}, {"member": "none", "note": "Its own record lists a doubt.", "r²SCAN+rVV10": -0.73, "HSE06-D3(BJ)": -0.69, "rev-vdW-DF2": -0.69, "RPBE": -0.14, "ωB97M-V on a cluster": -0.69}], "agreement": {"margin": 0.03, "all methods but RPBE and ωB97M-V on a cluster": {"on_each_member's_sign": {"agree": 3, "disagree": 0}, "on_each_pair's_order": {"agree": 2, "disagree": 0, "too_close_to_tell": 1}}, "all methods": {"on_each_member's_sign": {"agree": 3, "disagree": 0}, "on_each_pair's_order": {"agree": 2, "disagree": 0, "too_close_to_tell": 1}}, "HSE06-D3(BJ) against r²SCAN+rVV10": {"on_each_member's_sign": {"agree": 3, "disagree": 0}, "on_each_pair's_order": {"agree": 2, "disagree": 0, "too_close_to_tell": 1}, "mean_difference": 0.0833, "mean_absolute_difference_as_percent_of_the_mean_size": 6.6, "mean_absolute_difference_in_changes_between_members_as_percent_of_their_mean_size": 7.5}, "rev-vdW-DF2 against r²SCAN+rVV10": {"on_each_member's_sign": {"agree": 3, "disagree": 0}, "on_each_pair's_order": {"agree": 2, "disagree": 0, "too_close_to_tell": 1}, "mean_difference": 0.0967, "mean_absolute_difference_as_percent_of_the_mean_size": 7.7, "mean_absolute_difference_in_changes_between_members_as_percent_of_their_mean_size": 9.9}, "RPBE against r²SCAN+rVV10": {"on_each_member's_sign": {"agree": 3, "disagree": 0}, "on_each_pair's_order": {"agree": 2, "disagree": 0, "too_close_to_tell": 1}, "mean_difference": 0.723, "mean_absolute_difference_as_percent_of_the_mean_size": 57.7, "mean_absolute_difference_in_changes_between_members_as_percent_of_their_mean_size": 27.3}, "ωB97M-V on a cluster against r²SCAN+rVV10": {"on_each_member's_sign": {"agree": 3, "disagree": 0}, "on_each_pair's_order": {"agree": 2, "disagree": 0, "too_close_to_tell": 1}, "mean_difference": 0.07, "mean_absolute_difference_as_percent_of_the_mean_size": 5.6, "mean_absolute_difference_in_changes_between_members_as_percent_of_their_mean_size": 6.8}}}, {"quantity": "the reaction energy, in eV", "methods_and_checks": ["Plane-wave PAW DFT on slabs in VASP 6.6.1, with no zero-point terms. A learned potential proposed the structures, r²SCAN+rVV10 converged them, and any other method is a single point on those. Where 17 saddles from the same search were set against experiments, mostly for small molecules on silicon and metals, r²SCAN+rVV10's energy from the gas was off by 0.38 eV on average (70% of their mean size), and too low in 16. Against seven measured activation energies of eliminations from silanes, halodisilanes and germanes in the gas, r²SCAN+rVV10 with zero-point terms was off by 0.18 eV on average (8%), and missed our mark on the changes between like reactions (0.28 eV off, or about 100% of their mean size). On those molecules ωB97M-V (7%) and CCSD(T) (5%) met our marks. The highest step of one atom's removal didn't predict the measured activation energies of eight whole etches of Si and SiO₂, and missed our mark. Three of those, all by halogens or their atoms, had a stage for which no path to a stable product was found, and the other five were off by 0.8 eV on average (about 80%). These checks, and any counts of repeated searches, are from calculations in our DFT code, another code. The quickest 26 of 28 steps that were searched afresh in both codes had the same sort of outcome, though in one a search found only a part of the path. Their r²SCAN+rVV10 barriers and other energies differed by a mean 0.018 eV (under 2%), and by at most 0.05 eV but for two reaction energies (0.13 and 0.28 eV), whose searches probably found different products. The other 2 weren't compared. RPBE has no dispersion term, so can put a state that dispersion binds, as it does a large adsorbed molecule, far too high. The methods' agreement is therefore also counted without it. A value “on a cluster” is a hybrid's on the slab, corrected to the named method on a cluster that is cut from it, and so isn't independent of that hybrid's. A relay comes back unchanged, so it can't change this energy. Any differences here only show which forms of the surface and the product each case's search found."], "members": [{"member": "H₂O", "note": "Its own record lists a doubt. Its adsorbed state has a molecule bonded to another atom than the reacting one, and a rise from there includes any release of that. It's to the lowest product found, which is at another bond or site than the path. The path's own is -0.48 eV in r²SCAN+rVV10.", "r²SCAN+rVV10": -0.71, "HSE06-D3(BJ)": -0.67, "rev-vdW-DF2": -0.71, "RPBE": -0.27}, {"member": "a group of the surface", "note": "Its own record lists a doubt. Its path starts after some of the surface's atoms have changed their bonds, whose barrier wasn't calculated. It's to the lowest product found. The path's own is +0.44 eV in r²SCAN+rVV10.", "r²SCAN+rVV10": -0.72, "HSE06-D3(BJ)": -0.67, "rev-vdW-DF2": -0.71, "RPBE": -0.28}, {"member": "none", "note": "Its own record lists a doubt. It's to the lowest product found, which is at another bond or site than the path. The path's own is -0.44 eV in r²SCAN+rVV10.", "r²SCAN+rVV10": -0.72, "HSE06-D3(BJ)": -0.68, "rev-vdW-DF2": -0.72, "RPBE": -0.28}], "agreement": {"margin": 0.03, "all methods but RPBE": {"on_each_member's_sign": {"agree": 3, "disagree": 0}, "on_each_pair's_order": {"agree": 0, "disagree": 0, "too_close_to_tell": 3}}, "all methods": {"on_each_member's_sign": {"agree": 3, "disagree": 0}, "on_each_pair's_order": {"agree": 0, "disagree": 0, "too_close_to_tell": 3}}, "HSE06-D3(BJ) against r²SCAN+rVV10": {"on_each_member's_sign": {"agree": 3, "disagree": 0}, "on_each_pair's_order": {"agree": 0, "disagree": 0, "too_close_to_tell": 3}, "mean_difference": 0.0433, "mean_absolute_difference_as_percent_of_the_mean_size": 6.0, "mean_absolute_difference_in_changes_between_members_as_percent_of_their_mean_size": null}, "rev-vdW-DF2 against r²SCAN+rVV10": {"on_each_member's_sign": {"agree": 3, "disagree": 0}, "on_each_pair's_order": {"agree": 0, "disagree": 0, "too_close_to_tell": 3}, "mean_difference": 0.00333, "mean_absolute_difference_as_percent_of_the_mean_size": 0.5, "mean_absolute_difference_in_changes_between_members_as_percent_of_their_mean_size": null}, "RPBE against r²SCAN+rVV10": {"on_each_member's_sign": {"agree": 3, "disagree": 0}, "on_each_pair's_order": {"agree": 0, "disagree": 0, "too_close_to_tell": 3}, "mean_difference": 0.44, "mean_absolute_difference_as_percent_of_the_mean_size": 61.4, "mean_absolute_difference_in_changes_between_members_as_percent_of_their_mean_size": null}}}]}